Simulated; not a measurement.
{"formula": "RhTe6Br3", "space_group": "R-3c", "property": "relaxed structure and formation energy", "method": {"name": "r²SCAN+rVV10", "program": "our DFT code", "known_error": "On crystals of molecules or chains in our tests, it missed measured formation enthalpies by 0.07 eV per atom and volumes by 3% on average. Its competing phases and elements may have used any of our builds. Put on one zero, their energies agreed within 0.13 meV per atom in nine of ten, but about one magnetic run in fifty ended in another state."}, "notes": ["A learned potential took the relaxation's first steps, and DFT finished it. No distortion of lower symmetry was looked for, except any that an order of spins or orbitals brings, so the crystal may be unstable against one.", "The values with spin–orbit coupling rest on a further run, with no atom moved. All the others leave it out. In our tests on six compounds, our DFT code and VASP differed by 0.01 eV per atom on average in the coupling's effect on the formation energy.", "The hull is built from a list of measured and predicted phases of these elements, in the same method. Most of those were relaxed by a learned potential and then loosely by DFT, which in a few left the potential's cell as it was.", "In our tests the cohesive energies of 22 transition metals missed by 0.4 eV per atom on average, and a compound carries its elements' errors in proportion.", "The formation energy is relative to fcc Rh, trigonal Te and solid Br₂.", "Our list of phases has no other structure of this formula, so none was compared.", "In our tests on compounds of Rh, Ir, Pd, Pt or Au with oxygen or a halogen, the gap in r²SCAN+rVV10 was typically 30 to 50% narrower than HSE06's, which may itself be too wide.", "With spin–orbit coupling a gap in r²SCAN+rVV10 is usually too narrow, so it needn't be nearer the real one than the gap without."], "caution": "Some of these results are doubtful; see the notes after them.", "structure": {"cell": {"a": 14.77, "c": 9.807}, "sites": [["Rh", "6a", 0, 0, 0.25], ["Te", "36f", 0.0742, 0.1718, 0.0942], ["Br", "18e", 0.7304, 0, 0.25]], "relaxed_in": "r²SCAN+rVV10", "before_relaxation": {"source": "a calculated one from the Materials Project", "space_group": "R-3c", "cell": {"a": 15.086, "c": 9.87}, "sites": [["Rh", "6a", 0, 0, 0.25], ["Te", "36f", 0.0737, 0.1684, 0.0942], ["Br", "18e", 0.735, 0, 0.25]]}}, "values": {"formation_energy_eV_per_atom": -0.352, "energy_above_hull_meV_per_atom": 0, "cohesive_energy_eV_per_atom": 2.88, "band_gap_eV": 1.3, "gap_is_direct": false, "least_direct_gap_eV": 1.51, "density_g_per_cm3": 5.96, "volume_Å3_per_atom": 30.88, "magnetic_order": "none", "formation_energy_with_spin_orbit_eV_per_atom": -0.342, "band_gap_with_spin_orbit_eV": 1.03, "least_direct_gap_with_spin_orbit_eV": 1.14, "dimensions_of_bonding": 1, "is_polar": false, "nearest_neighbours_Å": {"Rh–Te": 2.68, "Te–Br": 2.93}, "neighbours": {"Rh": "6 Te at 2.68 Å [RhTe₆ octahedron, angles 84 to 95°]", "Te": "1 Rh at 2.68 Å, 2 Te at 2.88 Å and 1 Br at 2.93 Å", "Br": "2 Te at 2.93 Å (85° apart)"}, "lowest_mixture_of_other_formulas": [{"formula": "Te2Br", "space_group": "Pnma", "share_of_atoms": 0.443, "formation_energy_eV_per_atom": -0.183, "structure_is_from": "the Materials Project"}, {"formula": "Rh3Te8", "space_group": "R-3", "share_of_atoms": 0.367, "formation_energy_eV_per_atom": -0.411, "structure_is_from": "the Materials Project"}, {"formula": "TeBr4", "space_group": "C2/c", "share_of_atoms": 0.191, "formation_energy_eV_per_atom": -0.4, "structure_is_from": "the Materials Project"}], "energy_above_that_mixture_meV_per_atom": -44}, "notes_on_the_results": {"notes": ["The strongest bonds, judged by their lengths, form chains, and the shortest contact between those is Br–Br at 3.65 Å.", "The relaxed crystal is itself among the listed phases, one from the Materials Project, and the Materials Project or the COD lists a sample in its space group.", "No moments survive from a start with parallel spins.", "The band gap is indirect, from Γ to the zone-boundary point k = (0.5, 0.5, 0). The least direct gap lies at the zone-boundary point k = (0.5, 0.5, 0). Here k is in the reciprocal axes of the conventional cell.", "Its band edges weren't searched for again with spin–orbit coupling, so its gap with that may be too wide."]}, "run_times": {"relaxation_and_ground_state": ["Our DFT code, r²SCAN+rVV10 single point (20 atoms, 3×3×3 k-mesh, spin-polarised): 35 s on 4 vCPUs (Intel Xeon).", "Our DFT code, r²SCAN+rVV10 relaxation, 2 runs (20 atoms): 51 s (3×3×3 k-mesh, 8 steps) and 53 s (4×4×4 k-mesh, 2 steps) on 4 vCPUs.", "Our DFT code, r²SCAN+rVV10 single point with band energies, 2 runs (20 atoms, 3×3×3 k-mesh): 10 s (bands at 20 k-points) and 15 s (bands at 37 k-points) on 16 vCPUs (AMD EPYC).", "Our DFT code, r²SCAN+rVV10 single point (20 atoms, 3×3×3 k-mesh): 13 s on 4 vCPUs (AMD EPYC).", "Our DFT code, r²SCAN+rVV10+SOC single point with band energies (20 atoms, 3×3×3 k-mesh, bands at 9 k-points): 26 s on 16 vCPUs (AMD EPYC).", "Together these used 24 vCPU-minutes."]}}